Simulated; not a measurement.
{"formula": "KLuPo2", "space_group": "R-3m", "property": "refractive index and optical absorption", "method": {"name": "r²SCAN+rVV10 by independent particles, moved to HSE06's gap, without excitons, local fields, phonons or spin–orbit coupling", "program": "dft", "known_error": "In our test on PbTe, whose gap spin–orbit coupling nearly closes, this method falsely made it a solar cell of 28% efficiency."}, "notes": ["If p, d or f levels of Po form a band edge, spin–orbit coupling mixes them, which can shrink the spread between polarisations.", "The onsets share the error of HSE06's gap. We have no test against measurement on compounds of Po or At, and in our tests on 56 of Tl, Pb or Bi, HSE06 without spin–orbit coupling missed the measured gap by 0.5 eV on average, and was usually too wide.", "The remaining notes are on the crystal's structure and ground state.", "Nearly all the compounds of Po from which the hull is built are copies of like elements' compounds, so a missing competing phase is likelier than usual.", "Without spin–orbit coupling, the gap in r²SCAN+rVV10 of a compound of Pb, Bi or Po can be far wider than the real one, as it is in PbTe and Bi₂Te₃.", "With spin–orbit coupling a gap in r²SCAN+rVV10 is usually too narrow, so it needn't be nearer the real one than the gap without."], "caution": "Some of these results are doubtful; see the notes after them.", "structure": {"cell": {"a": 4.489, "c": 24.852}, "sites": [["K", "3a", 0, 0, 0], ["Lu", "3b", 0, 0, 0.5], ["Po", "6c", 0, 0, 0.2367]], "relaxed_in": "r²SCAN+rVV10", "starting_structure": "a guess, made by putting other elements into another crystal's structure, with its cell estimated from like compounds, by learned potentials and a fit to DFT's volumes"}, "values": {"refractive_index_at_long_wavelengths": 2.73, "electronic_permittivity": 7.45, "refractive_index_at_589_nm": 3.26, "refractive_index_at_589_nm_by_polarisation": {"across c": 3.44, "along c": 2.88}, "birefringence_at_long_wavelengths": 0.221, "birefringence_at_589_nm": 0.561, "abbe_number": null, "onset_of_direct_absorption_at_1_per_μm_eV": 2.26, "onset_above_band_gap_eV": 0.53, "onset_of_direct_absorption_at_10_per_μm_eV": 2.58, "direct_absorption_at_589_nm_per_μm": 0, "efficiency_of_an_ideal_solar_cell_0.5_μm_thick_by_direct_absorption_percent": 12.8}, "ground_state": {"method": "r²SCAN+rVV10", "program": "dft", "energy_above_hull_meV_per_atom": 0, "magnetic_order": "none"}, "notes_on_the_results": {"notes": ["Spin–orbit coupling takes much of HSE06's gap, so this spectrum, which lacks it, may be far from the real one.", "Every transition is moved up by 0.13 eV, which makes the least direct gap 2.16 eV, as in HSE06. The band gap in HSE06 is 1.73 eV, and without phonons nothing is absorbed between the two.", "The transition across r²SCAN+rVV10's least direct gap, at Γ, is allowed: its Kane energy 2|p|²/m is 8.96 eV, as a mean over polarisations (13 across c and 0.00 along c). That is summed over the 2 transitions within about 0.03 eV of the lowest.", "Some polarisation reaches 1 per μm at 2.22 eV, and at 2.71 eV all of them do, a spread of 0.49 eV. By axis, it is first reached at 2.22 eV across c and 2.71 eV along c.", "Up to 9 eV, the mean ε₂, smoothed by 0.1 eV, has peaks of 13 at 2.9 eV, 9.6 at 5.1 eV and 9.8 at 5.7 eV.", "The mean index rises by 0.9496 from 656 to 486 nm, for an Abbe number of 2.4, which doesn't count, since the crystal absorbs at or near those wavelengths.", "Sunlight (AM1.5G) offers 21.5 mA/cm² above the band gap of 1.73 eV, of which a film 500 nm thick on a mirror, with no reflection at its front, absorbs 9.8 by direct transitions. With only the radiative loss of a perfect absorber with that gap, a film's efficiency would be 12.8%. With so indirect a gap a real film also absorbs with a phonon's help, as silicon does, and could be far more efficient.", "Spin–orbit coupling, which is left out, narrows the least direct gap by 0.91 eV, and may move the onsets by as much. The absorption at 589 nm could then be much stronger. A solar cell's efficiency could be far from this one."]}, "run_times": {"this_property": ["HSE06 single point with band energies (4 atoms, 108 k-points, bands at 2 k-points): 38 s on 16 vCPUs (Intel Xeon).", "r²SCAN+rVV10 single point with independent-particle optics, 2 runs (4 atoms, 196 k-points): 22 s (1 k-point for the optics, 14 empty bands) and 4.9 min (31 empty bands, k·p interpolation between the k-points) on 4 vCPUs (Intel Xeon).", "Together these used 31 vCPU-minutes."]}}